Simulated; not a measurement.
{"material": "amorphous Hf₀.₅In₀.₅O₁.₅N₀.₁₇ on GaN", "family": "amorphous insulators on GaN and silicon carbide", "design": {"channel": "GaN", "host": "Hf", "guest": "In", "share": 0.5, "nitrogen": 0.1}, "what": "one periodic stack of amorphous Hf₀.₅In₀.₅O₁.₅N₀.₁₇ and GaN(0001), with two interfaces", "formula": "Ga120Hf22In22H18N128O74", "method": "Quenched from the melt with the learned potential PET-MAD, and partly relaxed in r²SCAN with the channel's inner planes held. The barriers use this stack's line-up, HSE06 edges for the channel, and dielectric-dependent PBE0 edges for the vibrating glass. The channel is two mirrored halves, whose backs are capped with hydrogen and face each other across a gap.", "check_against_measurements": {"summary": "Barriers for holes were compared with 18 photoemission values from three groups, mostly of simple oxides on GaN. A change of insulator within one group's values was 0.63 eV off, against 1.03 eV for predicting no change, but among the metal oxides alone it was hardly better than predicting no change. Barriers for electrons failed the same check (1.6 eV off, no better than no change), and oxynitrides, the interface's own dipole and the other properties are unchecked.", "properties": {"barrier for holes": {"bar": "missed, with an error in a change of 0.63 eV, where 0.5 was allowed and predicting no change gives 1.03", "least_change_taken_as_resolved": "0.65 eV"}}, "failed": {"barrier for electrons": "an error in a change of 1.63 eV, against a bar of 0.50 and 1.60 for predicting no change"}}, "known_limit": "Against 12 measured cases on GaN and SiC, ten of this method's conduction edges were within about 0.8 eV, as often high as low. MgO's was about 3 eV too low, and that of an oxide of Al and Ti 1.5 eV too high. So a change in the barrier for electrons between insulators was no better than predicting none.", "caveats": ["By our own rule, a cell is partly crystallised if its cations' strongest Bragg peak is over half a perfect crystal's. Glassy ones have 0.15 to 0.4 of it, and some lie between.", "The hybrid's gaps of these glasses can miss those of real films by about 2 eV either way. Silica's is 9.9 eV against a measured 8.9 (Afanas'ev and Stesmans, 2000), and MgO's barriers on GaN are 2.3 eV for holes and 0.1 for electrons, against a measured 1.2 and 2.8 (Supardan and colleagues, 2019)."], "against_photoemission": "This very pair wasn't compared. In the check's HfO₂ on GaN, the barrier for holes is 0.31 eV above the median of 2 series of measurements (whose values span 1.3 eV). Nitrogen moves the valence edge, and this design may miss by another amount.", "quench_ps": 13.8, "partly_crystallised": false, "strongest_bragg_peak_of_the_cations": 0.32, "barriers_ev": {"electrons": -0.541, "holes": 0.994}, "r2scan_gap_at_one_k_point_ev": 1.482, "largest_force_left_ev_angstrom": 0.067, "structure_from_learned_potential": {"lattice_angstrom": [[9.567, 5.524, 0.0], [-9.567, 5.524, 0.0], [0.0, 0.0, 47.296]], "sites_fractional": [["Ga", 0.9951, 0.4999, 0.5923], ["Ga", 0.1663, 0.8349, 0.5941], ["Ga", 0.0002, 0.0013, 0.5935], ["Ga", 0.1646, 0.3374, 0.5935], ["Ga", 0.3314, 0.6659, 0.5922], ["Ga", 0.3325, 0.1672, 0.5913], ["Ga", 0.499, 0.5023, 0.5937], ["Ga", 0.668, 0.8333, 0.5951], ["Ga", 0.5018, 0.9987, 0.5933], ["Ga", 0.6608, 0.3315, 0.5938], ["Ga", 0.8348, 0.6666, 0.5916], ["Ga", 0.8303, 0.1676, 0.5939], ["N", 0.1623, 0.6668, 0.5799], ["N", 0.3337, 0.9983, 0.58], ["N", 0.1655, 0.1694, 0.5794], ["N", 0.3309, 0.5005, 0.5789], ["N", 0.5017, 0.8321, 0.5801], ["N", 0.4991, 0.335, 0.5792], ["N", 0.6684, 0.6694, 0.5799], ["N", 0.8308, 0.0007, 0.5805], ["N", 0.6648, 0.1662, 0.5798], ["N", 0.8292, 0.4972, 0.5792], ["N", 0.0017, 0.8357, 0.5797], ["N", 0.9964, 0.3341, 0.5796], ["Ga", 0.166, 0.6668, 0.5385], ["Ga", 0.3334, 0.9994, 0.5385], ["Ga", 0.1663, 0.1672, 0.5384], ["Ga", 0.333, 0.4997, 0.5383], ["Ga", 0.5009, 0.8332, 0.5387], ["Ga", 0.5005, 0.3341, 0.5383], ["Ga", 0.6664, 0.6672, 0.5387], ["Ga", 0.8326, 0.9998, 0.539], ["Ga", 0.6667, 0.1668, 0.5386], ["Ga", 0.8325, 0.4991, 0.5381], ["Ga", 0.0007, 0.8341, 0.5385], ["Ga", 0.9997, 0.3332, 0.5384], ["N", 0.0, 0.5, 0.5248], ["N", 0.1667, 0.8333, 0.5248], ["N", 0.0, 0.0, 0.5248], ["N", 0.1667, 0.3333, 0.5248], ["N", 0.3333, 0.6667, 0.5248], ["N", 0.3333, 0.1667, 0.5248], ["N", 0.5, 0.5, 0.5248], ["N", 0.6667, 0.8333, 0.5248], ["N", 0.5, 0.0, 0.5248], ["N", 0.6667, 0.3333, 0.5248], ["N", 0.8333, 0.6667, 0.5248], ["N", 0.8333, 0.1667, 0.5248], ["Ga", 0.0, 0.5, 0.4834], ["Ga", 0.1667, 0.8333, 0.4834], ["Ga", 0.0, 0.0, 0.4834], ["Ga", 0.1667, 0.3333, 0.4834], ["Ga", 0.3333, 0.6667, 0.4834], ["Ga", 0.3333, 0.1667, 0.4834], ["Ga", 0.5, 0.5, 0.4834], ["Ga", 0.6667, 0.8333, 0.4834], ["Ga", 0.5, 0.0, 0.4834], ["Ga", 0.6667, 0.3333, 0.4834], ["Ga", 0.8333, 0.6667, 0.4834], ["Ga", 0.8333, 0.1667, 0.4834], ["N", 0.1667, 0.6667, 0.4699], ["N", 0.3333, 1.0, 0.4699], ["N", 0.1667, 0.1667, 0.4699], ["N", 0.3333, 0.5, 0.4699], ["N", 0.5, 0.8333, 0.4699], ["N", 0.5, 0.3333, 0.4699], ["N", 0.6667, 0.6667, 0.4699], ["N", 0.8333, 1.0, 0.4699], ["N", 0.6667, 0.1667, 0.4699], ["N", 0.8333, 0.5, 0.4699], ["N", 0.0, 0.8333, 0.4699], ["N", 1.0, 0.3333, 0.4699], ["Ga", 0.1667, 0.6667, 0.4285], ["Ga", 0.3333, 1.0, 0.4285], ["Ga", 0.1667, 0.1667, 0.4285], ["Ga", 0.3333, 0.5, 0.4285], ["Ga", 0.5, 0.8333, 0.4285], ["Ga", 0.5, 0.3333, 0.4285], ["Ga", 0.6667, 0.6667, 0.4285], ["Ga", 0.8333, 1.0, 0.4285], ["Ga", 0.6667, 0.1667, 0.4285], ["Ga", 0.8333, 0.5, 0.4285], ["Ga", 0.0, 0.8333, 0.4285], ["Ga", 1.0, 0.3333, 0.4285], ["N", 0.0, 0.5, 0.415], ["N", 0.1667, 0.8333, 0.415], ["N", 0.0, 0.0, 0.415], ["N", 0.1667, 0.3333, 0.415], ["N", 0.3333, 0.6667, 0.415], ["N", 0.3333, 0.1667, 0.415], ["N", 0.5, 0.5, 0.415], ["N", 0.6667, 0.8333, 0.415], ["N", 0.5, 0.0, 0.415], ["N", 0.6667, 0.3333, 0.415], ["N", 0.8333, 0.6667, 0.415], ["N", 0.8333, 0.1667, 0.415], ["Ga", 0.0, 0.5, 0.3736], ["Ga", 0.1667, 0.8333, 0.3736], ["Ga", 0.0, 0.0, 0.3736], ["Ga", 0.1667, 0.3333, 0.3736], ["Ga", 0.3333, 0.6667, 0.3736], ["Ga", 0.3333, 0.1667, 0.3736], ["Ga", 0.5, 0.5, 0.3736], ["Ga", 0.6667, 0.8333, 0.3736], ["Ga", 0.5, 0.0, 0.3736], ["Ga", 0.6667, 0.3333, 0.3736], ["Ga", 0.8333, 0.6667, 0.3736], ["Ga", 0.8333, 0.1667, 0.3736], ["N", 0.1667, 0.6667, 0.36], ["N", 0.3333, 1.0, 0.36], ["N", 0.1667, 0.1667, 0.36], ["N", 0.3333, 0.5, 0.36], ["N", 0.5, 0.8333, 0.36], ["N", 0.5, 0.3333, 0.36], ["N", 0.6667, 0.6667, 0.36], ["N", 0.8333, 1.0, 0.36], ["N", 0.6667, 0.1667, 0.36], ["N", 0.8333, 0.5, 0.36], ["N", 0.0, 0.8333, 0.36], ["N", 1.0, 0.3333, 0.36], ["H", 0.3333, 1.0, 0.3385], ["H", 0.1667, 0.1667, 0.3385], ["H", 0.3333, 0.5, 0.3385], ["H", 0.5, 0.8333, 0.3385], ["H", 0.6667, 0.6667, 0.3385], ["H", 0.6667, 0.1667, 0.3385], ["H", 0.8333, 0.5, 0.3385], ["H", 0.0, 0.8333, 0.3385], ["H", 1.0, 0.3333, 0.3385], ["Ga", 0.9995, 0.4975, 0.0007], ["Ga", 0.1635, 0.8306, 1.0], ["Ga", 0.9965, 0.9936, 0.9992], ["Ga", 0.1672, 0.3294, 0.0008], ["Ga", 0.3325, 0.6631, 0.0013], ["Ga", 0.3321, 0.1604, 0.9989], ["Ga", 0.4987, 0.4947, 0.0001], ["Ga", 0.6628, 0.8291, 0.0001], ["Ga", 0.4981, 0.9955, 0.0013], ["Ga", 0.6647, 0.3289, 0.0002], ["Ga", 0.8318, 0.6631, 0.0007], ["Ga", 0.8316, 0.1621, 0.0008], ["N", 0.1654, 0.6632, 0.0139], ["N", 0.3307, 0.9969, 0.0142], ["N", 0.1637, 0.1608, 0.0125], ["N", 0.332, 0.4954, 0.0139], ["N", 0.4981, 0.8276, 0.0147], ["N", 0.4969, 0.3282, 0.0136], ["N", 0.664, 0.662, 0.0132], ["N", 0.833, 0.9968, 0.0134], ["N", 0.6678, 0.1639, 0.0144], ["N", 0.8324, 0.4969, 0.0139], ["N", 0.9964, 0.8308, 0.014], ["N", 0.9999, 0.3289, 0.0134], ["Ga", 0.1666, 0.6666, 0.0549], ["Ga", 0.333, 0.9999, 0.0549], ["Ga", 0.1664, 0.1654, 0.0544], ["Ga", 0.3335, 0.4996, 0.0551], ["Ga", 0.5001, 0.8328, 0.0553], ["Ga", 0.4995, 0.3324, 0.0546], ["Ga", 0.6663, 0.6661, 0.0546], ["Ga", 0.8337, 0.9996, 0.0547], ["Ga", 0.6669, 0.1665, 0.0551], ["Ga", 0.8331, 0.4996, 0.0549], ["Ga", 0.9998, 0.8333, 0.0549], ["Ga", 1.0, 0.3328, 0.0549], ["N", 0.0, 0.5, 0.0684], ["N", 0.1667, 0.8333, 0.0684], ["N", 0.0, 0.0, 0.0684], ["N", 0.1667, 0.3333, 0.0684], ["N", 0.3333, 0.6667, 0.0684], ["N", 0.3333, 0.1667, 0.0684], ["N", 0.5, 0.5, 0.0684], ["N", 0.6667, 0.8333, 0.0684], ["N", 0.5, 0.0, 0.0684], ["N", 0.6667, 0.3333, 0.0684], ["N", 0.8333, 0.6667, 0.0684], ["N", 0.8333, 0.1667, 0.0684], ["Ga", 0.0, 0.5, 0.1098], ["Ga", 0.1667, 0.8333, 0.1098], ["Ga", 0.0, 0.0, 0.1098], ["Ga", 0.1667, 0.3333, 0.1098], ["Ga", 0.3333, 0.6667, 0.1098], ["Ga", 0.3333, 0.1667, 0.1098], ["Ga", 0.5, 0.5, 0.1098], ["Ga", 0.6667, 0.8333, 0.1098], ["Ga", 0.5, 0.0, 0.1098], ["Ga", 0.6667, 0.3333, 0.1098], ["Ga", 0.8333, 0.6667, 0.1098], ["Ga", 0.8333, 0.1667, 0.1098], ["N", 0.1667, 0.6667, 0.1234], ["N", 0.3333, 1.0, 0.1234], ["N", 0.1667, 0.1667, 0.1234], ["N", 0.3333, 0.5, 0.1234], ["N", 0.5, 0.8333, 0.1234], ["N", 0.5, 0.3333, 0.1234], ["N", 0.6667, 0.6667, 0.1234], ["N", 0.8333, 1.0, 0.1234], ["N", 0.6667, 0.1667, 0.1234], ["N", 0.8333, 0.5, 0.1234], ["N", 0.0, 0.8333, 0.1234], ["N", 1.0, 0.3333, 0.1234], ["Ga", 0.1667, 0.6667, 0.1647], ["Ga", 0.3333, 1.0, 0.1647], ["Ga", 0.1667, 0.1667, 0.1647], ["Ga", 0.3333, 0.5, 0.1647], ["Ga", 0.5, 0.8333, 0.1647], ["Ga", 0.5, 0.3333, 0.1647], ["Ga", 0.6667, 0.6667, 0.1647], ["Ga", 0.8333, 1.0, 0.1647], ["Ga", 0.6667, 0.1667, 0.1647], ["Ga", 0.8333, 0.5, 0.1647], ["Ga", 0.0, 0.8333, 0.1647], ["Ga", 1.0, 0.3333, 0.1647], ["N", 0.0, 0.5, 0.1783], ["N", 0.1667, 0.8333, 0.1783], ["N", 0.0, 0.0, 0.1783], ["N", 0.1667, 0.3333, 0.1783], ["N", 0.3333, 0.6667, 0.1783], ["N", 0.3333, 0.1667, 0.1783], ["N", 0.5, 0.5, 0.1783], ["N", 0.6667, 0.8333, 0.1783], ["N", 0.5, 0.0, 0.1783], ["N", 0.6667, 0.3333, 0.1783], ["N", 0.8333, 0.6667, 0.1783], ["N", 0.8333, 0.1667, 0.1783], ["Ga", 0.0, 0.5, 0.2197], ["Ga", 0.1667, 0.8333, 0.2197], ["Ga", 0.0, 0.0, 0.2197], ["Ga", 0.1667, 0.3333, 0.2197], ["Ga", 0.3333, 0.6667, 0.2197], ["Ga", 0.3333, 0.1667, 0.2197], ["Ga", 0.5, 0.5, 0.2197], ["Ga", 0.6667, 0.8333, 0.2197], ["Ga", 0.5, 0.0, 0.2197], ["Ga", 0.6667, 0.3333, 0.2197], ["Ga", 0.8333, 0.6667, 0.2197], ["Ga", 0.8333, 0.1667, 0.2197], ["N", 0.1667, 0.6667, 0.2332], ["N", 0.3333, 1.0, 0.2332], ["N", 0.1667, 0.1667, 0.2332], ["N", 0.3333, 0.5, 0.2332], ["N", 0.5, 0.8333, 0.2332], ["N", 0.5, 0.3333, 0.2332], ["N", 0.6667, 0.6667, 0.2332], ["N", 0.8333, 1.0, 0.2332], ["N", 0.6667, 0.1667, 0.2332], ["N", 0.8333, 0.5, 0.2332], ["N", 0.0, 0.8333, 0.2332], ["N", 1.0, 0.3333, 0.2332], ["H", 0.3333, 1.0, 0.2548], ["H", 0.1667, 0.1667, 0.2548], ["H", 0.3333, 0.5, 0.2548], ["H", 0.5, 0.8333, 0.2548], ["H", 0.6667, 0.6667, 0.2548], ["H", 0.6667, 0.1667, 0.2548], ["H", 0.8333, 0.5, 0.2548], ["H", 0.0, 0.8333, 0.2548], ["H", 1.0, 0.3333, 0.2548], ["O", 0.9884, 0.9832, 0.9579], ["O", 0.8862, 0.0511, 0.6891], ["Hf", 0.0082, 0.334, 0.937], ["O", 0.6626, 0.7572, 0.7294], ["In", 0.6837, 0.9072, 0.7629], ["N", 0.6613, 0.3195, 0.9607], ["O", 0.3424, 0.9984, 0.858], ["Hf", 0.4807, 0.0351, 0.7216], ["O", 0.3281, 0.3223, 0.9117], ["O", 0.2723, 0.5974, 0.7987], ["In", 0.0052, 0.6397, 0.8194], ["O", 0.6676, 0.8275, 0.6359], ["O", 0.0012, 0.3317, 0.862], ["In", 0.8205, 0.4909, 0.9388], ["In", 0.8934, 0.2709, 0.7851], ["Hf", 0.7639, 0.5698, 0.7149], ["O", 0.6693, 0.6235, 0.8522], ["O", 0.151, 0.6385, 0.8594], ["O", 0.259, 0.8614, 0.7402], ["Hf", 0.8798, 0.1966, 0.7163], ["O", 0.8103, 0.4584, 0.6894], ["Hf", 0.6472, 0.1449, 0.9407], ["O", 0.3321, 0.3443, 0.7877], ["O", 0.6749, 0.0146, 0.9104], ["O", 0.9923, 0.1518, 0.9137], ["O", 0.6853, 0.1585, 0.7156], ["O", 0.0015, 0.3397, 0.7461], ["In", 0.2205, 0.4346, 0.7645], ["O", 0.0212, 0.7986, 0.8466], ["O", 0.1428, 0.7608, 0.7878], ["O", 0.5037, 0.9877, 0.6327], ["O", 0.5067, 0.8278, 0.8607], ["O", 0.4758, 0.4817, 0.9609], ["O", 0.9935, 0.014, 0.6317], ["Hf", 0.0884, 0.8651, 0.7598], ["O", 0.8608, 0.3463, 0.9129], ["O", 0.9833, 0.5017, 0.6335], ["O", 0.9931, 0.6584, 0.907], ["O", 0.6733, 0.8096, 0.8006], ["O", 0.598, 0.5437, 0.6921], ["In", 0.3507, 0.0113, 0.6517], ["O", 0.8283, 0.8267, 0.9118], ["Hf", 0.3315, 0.7779, 0.7772], ["Hf", 0.3467, 0.6682, 0.8777], ["O", 0.3891, 0.6221, 0.6852], ["O", 0.1691, 0.3351, 0.9599], ["O", 0.3252, 0.1691, 0.9598], ["Hf", 0.4765, 0.5824, 0.7193], ["N", 0.1572, 0.3403, 0.6338], ["In", 0.15, 0.4423, 0.8282], ["N", 0.1494, 0.8247, 0.961], ["Hf", 0.8247, 0.3493, 0.6557], ["O", 0.9776, 0.4484, 0.8088], ["Hf", 0.1659, 0.1461, 0.8054], ["Hf", 0.1671, 0.8481, 0.8768], ["O", 0.3427, 0.3691, 0.731], ["Hf", 0.463, 0.1096, 0.8238], ["In", 0.9789, 0.1331, 0.8677], ["In", 0.4981, 0.3193, 0.9355], ["O", 0.1873, 0.212, 0.6803], ["O", 0.8669, 0.0418, 0.7428], ["Hf", 0.9988, 0.8068, 0.9359], ["O", 0.3142, 0.4919, 0.8564], ["Hf", 0.9776, 0.4805, 0.8813], ["O", 0.838, 0.158, 0.9592], ["In", 0.3397, 0.3366, 0.6486], ["O", 0.4267, 0.1681, 0.7419], ["Hf", 0.9953, 0.1592, 0.6542], ["In", 0.0031, 0.7017, 0.6581], ["In", 0.3257, 0.8357, 0.9437], ["In", 0.6438, 0.9481, 0.8266], ["Hf", 0.8031, 0.9663, 0.9339], ["N", 0.4948, 0.5168, 0.6327], ["O", 0.9198, 0.729, 0.7401], ["O", 0.1211, 0.636, 0.6817], ["In", 0.1664, 0.1367, 0.9324], ["O", 0.8432, 0.6651, 0.9614], ["O", 0.9666, 0.3145, 0.6812], ["O", 0.5217, 0.1499, 0.9101], ["O", 0.322, 0.107, 0.7962], ["In", 0.8413, 0.8091, 0.8235], ["O", 0.5069, 0.917, 0.7509], ["Hf", 0.2724, 0.176, 0.7133], ["O", 0.6603, 0.4808, 0.9117], ["O", 0.9843, 0.4677, 0.962], ["O", 0.8445, 0.1894, 0.6337], ["N", 0.1578, 0.1588, 0.8473], ["O", 0.6181, 0.1079, 0.8484], ["O", 0.1679, 0.8495, 0.6342], ["O", 0.468, 0.6315, 0.9061], ["O", 0.6819, 0.8431, 0.9621], ["O", 0.7267, 0.0861, 0.791], ["O", 0.4271, 0.8935, 0.6887], ["O", 0.8112, 0.6161, 0.8071], ["In", 0.8828, 0.8976, 0.7149], ["O", 0.3747, 0.1004, 0.6911], ["Hf", 0.4823, 0.3216, 0.7696], ["O", 0.8363, 0.4751, 0.8562], ["In", 0.6646, 0.6519, 0.8945], ["N", 0.3263, 0.8236, 0.8998], ["O", 0.5991, 0.3092, 0.8011], ["O", 0.6198, 0.4809, 0.7462], ["O", 0.8439, 0.6614, 0.6305], ["O", 0.0818, 0.2753, 0.797], ["In", 0.334, 0.3174, 0.8667], ["Hf", 0.5119, 0.0016, 0.8835], ["Hf", 0.6796, 0.4629, 0.8349], ["O", 0.3155, 0.6825, 0.6307], ["O", 0.8668, 0.7435, 0.6856], ["O", 0.3326, 0.6531, 0.9616], ["O", 0.1637, 0.485, 0.9121], ["O", 0.8232, 0.9618, 0.8481], ["N", 0.3423, 0.6325, 0.7446], ["N", 0.5044, 0.9923, 0.9626], ["Hf", 0.342, 0.51, 0.9376], ["O", 0.6708, 0.3213, 0.6324], ["O", 0.1089, 0.0169, 0.731], ["In", 0.274, 0.7091, 0.7112], ["O", 0.1324, 0.9597, 0.9063], ["In", 0.6782, 0.6498, 0.6524], ["In", 0.4902, 0.81, 0.6543], ["In", 0.1741, 0.5149, 0.6548], ["O", 0.4953, 0.2994, 0.8498], ["O", 0.3375, 0.1653, 0.6303], ["O", 0.4424, 0.9264, 0.8069], ["O", 0.0225, 0.9487, 0.7919]]}, "structure_after_r2scan": {"lattice_angstrom": [[9.567, 5.524, 0.0], [-9.567, 5.524, 0.0], [0.0, 0.0, 47.296]], "sites_fractional": [["Ga", 0.9972, 0.5009, 0.5922], ["Ga", 0.1681, 0.8364, 0.594], ["Ga", 0.0022, 0.0027, 0.5931], ["Ga", 0.1678, 0.3389, 0.5934], ["Ga", 0.3333, 0.6675, 0.5919], ["Ga", 0.3344, 0.1685, 0.5913], ["Ga", 0.5028, 0.5042, 0.5935], ["Ga", 0.6698, 0.8345, 0.5948], ["Ga", 0.5036, 0.0002, 0.5929], ["Ga", 0.6635, 0.3329, 0.5937], ["Ga", 0.8369, 0.6679, 0.5915], ["Ga", 0.8331, 0.169, 0.5939], ["N", 0.1641, 0.6682, 0.5799], ["N", 0.3353, 0.9996, 0.5799], ["N", 0.1676, 0.1707, 0.5793], ["N", 0.3343, 0.5024, 0.5789], ["N", 0.5036, 0.8336, 0.5799], ["N", 0.5014, 0.3358, 0.5791], ["N", 0.6711, 0.6712, 0.5797], ["N", 0.8329, 0.0021, 0.5804], ["N", 0.6675, 0.1675, 0.5798], ["N", 0.8314, 0.4985, 0.5791], ["N", 0.0037, 0.837, 0.5796], ["N", 0.999, 0.3354, 0.5796], ["Ga", 0.1661, 0.667, 0.5384], ["Ga", 0.3335, 0.9996, 0.5384], ["Ga", 0.1666, 0.1676, 0.5384], ["Ga", 0.3334, 0.4998, 0.5383], ["Ga", 0.5012, 0.8335, 0.5386], ["Ga", 0.5008, 0.3342, 0.5383], ["Ga", 0.6668, 0.6675, 0.5385], ["Ga", 0.8328, 0.0001, 0.5389], ["Ga", 0.6671, 0.167, 0.5386], ["Ga", 0.8327, 0.4993, 0.5381], ["Ga", 0.001, 0.8343, 0.5384], ["Ga", 1.0, 0.3334, 0.5385], ["N", 0.0, 0.5, 0.5248], ["N", 0.1667, 0.8333, 0.5248], ["N", 0.0, 0.0, 0.5248], ["N", 0.1667, 0.3333, 0.5248], ["N", 0.3333, 0.6667, 0.5248], ["N", 0.3333, 0.1667, 0.5248], ["N", 0.5, 0.5, 0.5248], ["N", 0.6667, 0.8333, 0.5248], ["N", 0.5, 0.0, 0.5248], ["N", 0.6667, 0.3333, 0.5248], ["N", 0.8333, 0.6667, 0.5248], ["N", 0.8333, 0.1667, 0.5248], ["Ga", 0.0, 0.5, 0.4834], ["Ga", 0.1667, 0.8333, 0.4834], ["Ga", 0.0, 0.0, 0.4834], ["Ga", 0.1667, 0.3333, 0.4834], ["Ga", 0.3333, 0.6667, 0.4834], ["Ga", 0.3333, 0.1667, 0.4834], ["Ga", 0.5, 0.5, 0.4834], ["Ga", 0.6667, 0.8333, 0.4834], ["Ga", 0.5, 0.0, 0.4834], ["Ga", 0.6667, 0.3333, 0.4834], ["Ga", 0.8333, 0.6667, 0.4834], ["Ga", 0.8333, 0.1667, 0.4834], ["N", 0.1667, 0.6667, 0.4699], ["N", 0.3333, 1.0, 0.4699], ["N", 0.1667, 0.1667, 0.4699], ["N", 0.3333, 0.5, 0.4699], ["N", 0.5, 0.8333, 0.4699], ["N", 0.5, 0.3333, 0.4699], ["N", 0.6667, 0.6667, 0.4699], ["N", 0.8333, 1.0, 0.4699], ["N", 0.6667, 0.1667, 0.4699], ["N", 0.8333, 0.5, 0.4699], ["N", 0.0, 0.8333, 0.4699], ["N", 1.0, 0.3333, 0.4699], ["Ga", 0.1667, 0.6667, 0.4285], ["Ga", 0.3333, 1.0, 0.4285], ["Ga", 0.1667, 0.1667, 0.4285], ["Ga", 0.3333, 0.5, 0.4285], ["Ga", 0.5, 0.8333, 0.4285], ["Ga", 0.5, 0.3333, 0.4285], ["Ga", 0.6667, 0.6667, 0.4285], ["Ga", 0.8333, 1.0, 0.4285], ["Ga", 0.6667, 0.1667, 0.4285], ["Ga", 0.8333, 0.5, 0.4285], ["Ga", 0.0, 0.8333, 0.4285], ["Ga", 1.0, 0.3333, 0.4285], ["N", 0.0, 0.5, 0.415], ["N", 0.1667, 0.8333, 0.415], ["N", 0.0, 0.0, 0.415], ["N", 0.1667, 0.3333, 0.415], ["N", 0.3333, 0.6667, 0.415], ["N", 0.3333, 0.1667, 0.415], ["N", 0.5, 0.5, 0.415], ["N", 0.6667, 0.8333, 0.415], ["N", 0.5, 0.0, 0.415], ["N", 0.6667, 0.3333, 0.415], ["N", 0.8333, 0.6667, 0.415], ["N", 0.8333, 0.1667, 0.415], ["Ga", 0.0, 0.5, 0.3736], ["Ga", 0.1667, 0.8333, 0.3736], ["Ga", 0.0, 0.0, 0.3736], ["Ga", 0.1667, 0.3333, 0.3736], ["Ga", 0.3333, 0.6667, 0.3736], ["Ga", 0.3333, 0.1667, 0.3736], ["Ga", 0.5, 0.5, 0.3736], ["Ga", 0.6667, 0.8333, 0.3736], ["Ga", 0.5, 0.0, 0.3736], ["Ga", 0.6667, 0.3333, 0.3736], ["Ga", 0.8333, 0.6667, 0.3736], ["Ga", 0.8333, 0.1667, 0.3736], ["N", 0.1667, 0.6667, 0.36], ["N", 0.3333, 1.0, 0.36], ["N", 0.1667, 0.1667, 0.36], ["N", 0.3333, 0.5, 0.36], ["N", 0.5, 0.8333, 0.36], ["N", 0.5, 0.3333, 0.36], ["N", 0.6667, 0.6667, 0.36], ["N", 0.8333, 1.0, 0.36], ["N", 0.6667, 0.1667, 0.36], ["N", 0.8333, 0.5, 0.36], ["N", 0.0, 0.8333, 0.36], ["N", 1.0, 0.3333, 0.36], ["H", 0.3333, 1.0, 0.3385], ["H", 0.1667, 0.1667, 0.3385], ["H", 0.3333, 0.5, 0.3385], ["H", 0.5, 0.8333, 0.3385], ["H", 0.6667, 0.6667, 0.3385], ["H", 0.6667, 0.1667, 0.3385], ["H", 0.8333, 0.5, 0.3385], ["H", 0.0, 0.8333, 0.3385], ["H", 1.0, 0.3333, 0.3385], ["Ga", 0.0002, 0.4998, 0.0008], ["Ga", 0.164, 0.8327, 0.9998], ["Ga", 0.9972, 0.996, 0.9992], ["Ga", 0.1679, 0.3317, 0.0007], ["Ga", 0.3331, 0.6654, 0.0014], ["Ga", 0.3328, 0.163, 0.999], ["Ga", 0.4992, 0.4971, 0.0], ["Ga", 0.6636, 0.8312, 0.9998], ["Ga", 0.4986, 0.9977, 0.0012], ["Ga", 0.6658, 0.3321, 0.0003], ["Ga", 0.8326, 0.6658, 0.0005], ["Ga", 0.8326, 0.1644, 0.0008], ["N", 0.1662, 0.6654, 0.0138], ["N", 0.3314, 0.9991, 0.0141], ["N", 0.1645, 0.1631, 0.0124], ["N", 0.3326, 0.4975, 0.0137], ["N", 0.4991, 0.8299, 0.0145], ["N", 0.4977, 0.3307, 0.0135], ["N", 0.6649, 0.6642, 0.0131], ["N", 0.8335, 0.9988, 0.0132], ["N", 0.6688, 0.1664, 0.0142], ["N", 0.8335, 0.4999, 0.0138], ["N", 0.9971, 0.833, 0.0139], ["N", 0.0006, 0.331, 0.0134], ["Ga", 0.1667, 0.667, 0.0549], ["Ga", 0.333, 0.0001, 0.0549], ["Ga", 0.1665, 0.1657, 0.0544], ["Ga", 0.3335, 0.4999, 0.055], ["Ga", 0.5002, 0.8331, 0.0552], ["Ga", 0.4995, 0.3327, 0.0547], ["Ga", 0.6665, 0.6664, 0.0546], ["Ga", 0.8336, 0.9998, 0.0547], ["Ga", 0.667, 0.1667, 0.0551], ["Ga", 0.8332, 0.5001, 0.0549], ["Ga", 0.9998, 0.8335, 0.0549], ["Ga", 0.0, 0.333, 0.0549], ["N", 0.0, 0.5, 0.0684], ["N", 0.1667, 0.8333, 0.0684], ["N", 0.0, 0.0, 0.0684], ["N", 0.1667, 0.3333, 0.0684], ["N", 0.3333, 0.6667, 0.0684], ["N", 0.3333, 0.1667, 0.0684], ["N", 0.5, 0.5, 0.0684], ["N", 0.6667, 0.8333, 0.0684], ["N", 0.5, 0.0, 0.0684], ["N", 0.6667, 0.3333, 0.0684], ["N", 0.8333, 0.6667, 0.0684], ["N", 0.8333, 0.1667, 0.0684], ["Ga", 0.0, 0.5, 0.1098], ["Ga", 0.1667, 0.8333, 0.1098], ["Ga", 0.0, 0.0, 0.1098], ["Ga", 0.1667, 0.3333, 0.1098], ["Ga", 0.3333, 0.6667, 0.1098], ["Ga", 0.3333, 0.1667, 0.1098], ["Ga", 0.5, 0.5, 0.1098], ["Ga", 0.6667, 0.8333, 0.1098], ["Ga", 0.5, 0.0, 0.1098], ["Ga", 0.6667, 0.3333, 0.1098], ["Ga", 0.8333, 0.6667, 0.1098], ["Ga", 0.8333, 0.1667, 0.1098], ["N", 0.1667, 0.6667, 0.1234], ["N", 0.3333, 1.0, 0.1234], ["N", 0.1667, 0.1667, 0.1234], ["N", 0.3333, 0.5, 0.1234], ["N", 0.5, 0.8333, 0.1234], ["N", 0.5, 0.3333, 0.1234], ["N", 0.6667, 0.6667, 0.1234], ["N", 0.8333, 1.0, 0.1234], ["N", 0.6667, 0.1667, 0.1234], ["N", 0.8333, 0.5, 0.1234], ["N", 0.0, 0.8333, 0.1234], ["N", 1.0, 0.3333, 0.1234], ["Ga", 0.1667, 0.6667, 0.1647], ["Ga", 0.3333, 1.0, 0.1647], ["Ga", 0.1667, 0.1667, 0.1647], ["Ga", 0.3333, 0.5, 0.1647], ["Ga", 0.5, 0.8333, 0.1647], ["Ga", 0.5, 0.3333, 0.1647], ["Ga", 0.6667, 0.6667, 0.1647], ["Ga", 0.8333, 1.0, 0.1647], ["Ga", 0.6667, 0.1667, 0.1647], ["Ga", 0.8333, 0.5, 0.1647], ["Ga", 0.0, 0.8333, 0.1647], ["Ga", 1.0, 0.3333, 0.1647], ["N", 0.0, 0.5, 0.1783], ["N", 0.1667, 0.8333, 0.1783], ["N", 0.0, 0.0, 0.1783], ["N", 0.1667, 0.3333, 0.1783], ["N", 0.3333, 0.6667, 0.1783], ["N", 0.3333, 0.1667, 0.1783], ["N", 0.5, 0.5, 0.1783], ["N", 0.6667, 0.8333, 0.1783], ["N", 0.5, 0.0, 0.1783], ["N", 0.6667, 0.3333, 0.1783], ["N", 0.8333, 0.6667, 0.1783], ["N", 0.8333, 0.1667, 0.1783], ["Ga", 0.0, 0.5, 0.2197], ["Ga", 0.1667, 0.8333, 0.2197], ["Ga", 0.0, 0.0, 0.2197], ["Ga", 0.1667, 0.3333, 0.2197], ["Ga", 0.3333, 0.6667, 0.2197], ["Ga", 0.3333, 0.1667, 0.2197], ["Ga", 0.5, 0.5, 0.2197], ["Ga", 0.6667, 0.8333, 0.2197], ["Ga", 0.5, 0.0, 0.2197], ["Ga", 0.6667, 0.3333, 0.2197], ["Ga", 0.8333, 0.6667, 0.2197], ["Ga", 0.8333, 0.1667, 0.2197], ["N", 0.1667, 0.6667, 0.2332], ["N", 0.3333, 1.0, 0.2332], ["N", 0.1667, 0.1667, 0.2332], ["N", 0.3333, 0.5, 0.2332], ["N", 0.5, 0.8333, 0.2332], ["N", 0.5, 0.3333, 0.2332], ["N", 0.6667, 0.6667, 0.2332], ["N", 0.8333, 1.0, 0.2332], ["N", 0.6667, 0.1667, 0.2332], ["N", 0.8333, 0.5, 0.2332], ["N", 0.0, 0.8333, 0.2332], ["N", 1.0, 0.3333, 0.2332], ["H", 0.3333, 1.0, 0.2548], ["H", 0.1667, 0.1667, 0.2548], ["H", 0.3333, 0.5, 0.2548], ["H", 0.5, 0.8333, 0.2548], ["H", 0.6667, 0.6667, 0.2548], ["H", 0.6667, 0.1667, 0.2548], ["H", 0.8333, 0.5, 0.2548], ["H", 0.0, 0.8333, 0.2548], ["H", 1.0, 0.3333, 0.2548], ["O", 0.9898, 0.9888, 0.9579], ["O", 0.8981, 0.0592, 0.6893], ["Hf", 0.0102, 0.34, 0.937], ["O", 0.6688, 0.7651, 0.7293], ["In", 0.6919, 0.9149, 0.763], ["N", 0.6647, 0.3257, 0.9607], ["O", 0.3475, 0.0086, 0.8581], ["Hf", 0.492, 0.0443, 0.7214], ["O", 0.3302, 0.3287, 0.9119], ["O", 0.2819, 0.6088, 0.7987], ["In", 0.0115, 0.6493, 0.8193], ["O", 0.6688, 0.8287, 0.6353], ["O", 0.0076, 0.3408, 0.8616], ["In", 0.8235, 0.4973, 0.9387], ["In", 0.9013, 0.2799, 0.7852], ["Hf", 0.7739, 0.5766, 0.7149], ["O", 0.6756, 0.6328, 0.8523], ["O", 0.1577, 0.6469, 0.859], ["O", 0.2677, 0.8717, 0.7402], ["Hf", 0.8906, 0.2046, 0.7163], ["O", 0.8229, 0.4718, 0.6881], ["Hf", 0.6476, 0.149, 0.9411], ["O", 0.3394, 0.3534, 0.7865], ["O", 0.6779, 0.0217, 0.9104], ["O", 0.9949, 0.1584, 0.9136], ["O", 0.696, 0.1654, 0.7139], ["O", 0.0103, 0.3478, 0.7461], ["In", 0.2298, 0.4463, 0.7649], ["O", 0.0279, 0.8086, 0.8462], ["O", 0.1503, 0.7705, 0.7876], ["O", 0.5048, 0.9902, 0.6321], ["O", 0.5128, 0.8367, 0.8605], ["O", 0.4772, 0.4864, 0.9608], ["O", 0.0002, 0.0195, 0.6313], ["Hf", 0.098, 0.8778, 0.7599], ["O", 0.8657, 0.3547, 0.9125], ["O", 0.9871, 0.5032, 0.6333], ["O", 0.9986, 0.6681, 0.9066], ["O", 0.6784, 0.8168, 0.8007], ["O", 0.6062, 0.5502, 0.6928], ["In", 0.353, 0.0145, 0.6517], ["O", 0.8316, 0.8351, 0.9114], ["Hf", 0.3394, 0.7887, 0.7773], ["Hf", 0.3536, 0.677, 0.8774], ["O", 0.3967, 0.6303, 0.6844], ["O", 0.17, 0.338, 0.9598], ["O", 0.3276, 0.1735, 0.9599], ["Hf", 0.4827, 0.5943, 0.7183], ["N", 0.1651, 0.3448, 0.6336], ["In", 0.1566, 0.4541, 0.8283], ["N", 0.1506, 0.8287, 0.9608], ["Hf", 0.8298, 0.3506, 0.6555], ["O", 0.9866, 0.4604, 0.8078], ["Hf", 0.1732, 0.157, 0.8053], ["Hf", 0.1723, 0.8581, 0.8769], ["O", 0.363, 0.3825, 0.7305], ["Hf", 0.4696, 0.1205, 0.8242], ["In", 0.9864, 0.1425, 0.868], ["In", 0.5008, 0.325, 0.9358], ["O", 0.1968, 0.219, 0.6807], ["O", 0.875, 0.0492, 0.7428], ["Hf", 0.0018, 0.8131, 0.9358], ["O", 0.3216, 0.5013, 0.8561], ["Hf", 0.9847, 0.4891, 0.8815], ["O", 0.8392, 0.1629, 0.9592], ["In", 0.3476, 0.3417, 0.649], ["O", 0.4393, 0.1767, 0.7418], ["Hf", 0.004, 0.1635, 0.6541], ["In", 0.0054, 0.7027, 0.6582], ["In", 0.3262, 0.8376, 0.9435], ["In", 0.6505, 0.9582, 0.8265], ["Hf", 0.8048, 0.972, 0.934], ["N", 0.5067, 0.5162, 0.6325], ["O", 0.931, 0.7432, 0.7396], ["O", 0.1295, 0.6442, 0.6813], ["In", 0.1684, 0.1436, 0.9329], ["O", 0.8451, 0.6715, 0.9611], ["O", 0.9776, 0.3222, 0.6812], ["O", 0.5263, 0.1575, 0.91], ["O", 0.3304, 0.119, 0.796], ["In", 0.8466, 0.8176, 0.8239], ["O", 0.5159, 0.9256, 0.7506], ["Hf", 0.2869, 0.1875, 0.7133], ["O", 0.6623, 0.486, 0.9115], ["O", 0.9869, 0.4732, 0.9621], ["O", 0.8518, 0.1923, 0.6337], ["N", 0.1655, 0.1698, 0.8471], ["O", 0.6239, 0.1172, 0.8484], ["O", 0.1707, 0.8514, 0.634], ["O", 0.4703, 0.6378, 0.9062], ["O", 0.6822, 0.8469, 0.9617], ["O", 0.7345, 0.0947, 0.7908], ["O", 0.4345, 0.901, 0.6888], ["O", 0.8167, 0.625, 0.807], ["In", 0.8919, 0.9047, 0.7152], ["O", 0.3848, 0.109, 0.6908], ["Hf", 0.4925, 0.3288, 0.7696], ["O", 0.844, 0.4843, 0.856], ["In", 0.6675, 0.6583, 0.8948], ["N", 0.3306, 0.8315, 0.8994], ["O", 0.608, 0.3173, 0.8015], ["O", 0.6434, 0.4795, 0.747], ["O", 0.8488, 0.6654, 0.6302], ["O", 0.0895, 0.2858, 0.7973], ["In", 0.3407, 0.327, 0.8671], ["Hf", 0.517, 0.0103, 0.8835], ["Hf", 0.687, 0.4727, 0.8351], ["O", 0.3203, 0.6824, 0.6303], ["O", 0.8727, 0.752, 0.6852], ["O", 0.3332, 0.6565, 0.9617], ["O", 0.1663, 0.4906, 0.9122], ["O", 0.8316, 0.9741, 0.8474], ["N", 0.3471, 0.6406, 0.7441], ["N", 0.5049, 0.9955, 0.9624], ["Hf", 0.3441, 0.5152, 0.9376], ["O", 0.6778, 0.3237, 0.6321], ["O", 0.1229, 0.0309, 0.7313], ["In", 0.2791, 0.7193, 0.7113], ["O", 0.1356, 0.9673, 0.9063], ["In", 0.6852, 0.6563, 0.6528], ["In", 0.4933, 0.8151, 0.6538], ["In", 0.178, 0.5178, 0.655], ["O", 0.5004, 0.3095, 0.8494], ["O", 0.3403, 0.1681, 0.6301], ["O", 0.4493, 0.9375, 0.8067], ["O", 0.0302, 0.9599, 0.7917]]}, "definitions": "The barrier for holes is the channel's valence edge less the insulator's, and that for electrons is the insulator's conduction edge less the channel's. By our own rule, the glass's valence edge passes over one filled level for every 20 anions, which in oxides usually puts it 0.2 to 0.7 eV under the highest, and with nitrogen can put it further. Its conduction edge passes over up to as many empty levels that are spread over fewer than ten atoms.", "run_times": ["r²SCAN and HSE06 on the channel's crystal (4 atoms): 11 s on 16 vCPUs (Intel Xeon).", "melt, quench and vibrations of the glass with PET-MAD, 6 runs (112 atoms): 1,562 to 2,369 s each on 4 vCPUs (AMD EPYC, Intel Xeon).", "r²SCAN relaxation of the glass in the DFT code, 6 runs (112 atoms): 341 to 787 s each on 16 vCPUs (Intel Xeon).", "levels of the glass in the DFT code, once with HSE06 and twice with dielectric-dependent PBE0, 6 runs (112 atoms): 690 to 1,390 s each on 16 vCPUs (Intel Xeon).", "melt and quench of the insulator on the channel with PET-MAD, 10 runs (294 atoms): 1,203 to 3,436 s each on 16 vCPUs (AMD EPYC).", "r²SCAN relaxation of the stack in the DFT code, 10 runs (384 atoms): 500 to 1,212 s each on 16 vCPUs (Intel Xeon)."]}